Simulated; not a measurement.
{"subject": "a clean grain boundary", "material": "Mo (bcc)", "boundary": "Σ57 (871)[-111] symmetric tilt boundary", "method": "Plane-wave PAW DFT in our DFT code, at 0 K, without vibrations or spin–orbit coupling. The cell is a periodic bicrystal of 112 atoms, with two equivalent boundaries about 17 Å apart. r²SCAN relaxed its atoms (to 0.01 eV/Å, from a shaken start in place of the program's test for saddles) and its third vector, with the other two held at r²SCAN's bulk lattice. The boundary's energy is the bicrystal's excess over the perfect crystal, on the same k-points in the plane. The work of separation is the energy to part one boundary into two faces in the same repeat, so it has no plastic work and no larger reconstruction. The faces are as the cut leaves them, and may keep part of the boundary. r²SCAN relaxed the faces on a coarser mesh, and their energy is on the bicrystal's. The values in PBEsol and RPBE are single points on r²SCAN's structures, scaled evenly to each method's own bulk volume. The bicrystal's mesh has 64 k-points, a Gaussian smearing of 0.15 eV is extrapolated to none, and the smooth cutoff's middle is 450 eV in r²SCAN, 450 eV in PBEsol and 450 eV in RPBE. The search for lower electronic states was on for these energies.", "search": "Potentials only proposed the structures. 1,609 trials, many with annealing, varied the grains' slide and the boundary's number of atoms, in repeats of up to 2 coincidence cells. Most ran on the learned potential NEP89, and the learned potential PET-MAD ranked the best. The first two searches, which were independent, ended on the same energy. r²SCAN relaxed 5 candidates, and this is the lowest that ended soundly, or the simplest within 0.003 J/m² plus 0.7% of it. The cut is the weakest that the potential found among 81 flat and wavy ones, with the two weakest compared in r²SCAN.", "lab_check": "This sort missed its lab check, of clean boundaries in metals. The median of three of our higher-energy boundaries stood for a polycrystal. The energies were measured hot, and ours are at 0 K. Works of separation are unchecked.", "our_tests": "These are of samples from all our crystals. Of 62 boundaries searched again, about three times as long and from other seeds, 4 fell by 3 to 5% in energy and no other by over 1%. In 30, grains 1.7 times as thick changed the energy by 1.3% on average (at most 6.5%), and the excess volume by 0.03 Å (10% of its mean). Relaxing 13 again, with no symmetry and the program's own tolerances and test for saddles, left 12 within 0.5%, while one grain of the other transformed. On six, VASP's r²SCAN was within 3% of our DFT code's in the work of separation, and in the energy within 4%, or 0.003 J/m² for a twin of 0.02.", "geometry": {"relation": "The upper grain is the lower one turned by 180° about the boundary's normal.", "disorientation_deg": 13.2, "lower_grain's_directions": {"x": "[-111]", "y": "[2-35]"}, "r²SCAN_lattice_constants_A": [3.151, 3.151, 3.151], "in_series": ["symmetric tilt about [-111], at 13.2° (the tilt angle, which is 0° on (110))"]}, "boundary_energy_J_m2": {"r²SCAN": 1.572, "PBEsol": 1.546, "RPBE": 1.418}, "work_of_separation_J_m2": {"r²SCAN": 4.72, "PBEsol": 4.96, "RPBE": 4.07}, "agreement": "The methods agree on the sign of the boundary's energy, and span 10% of r²SCAN's value. The methods agree on the sign of the work of separation, and span 19% of r²SCAN's value.", "r²SCAN_plain_faces": {"about": "r²SCAN relaxed the perfect crystal's slab, 14 Å thick or more and in its smallest repeat, at the flat cut on this plane that the potential found weakest. Where the grains' planes differ, it's the mean of their two slabs. The work to those faces is the work of that cleaving less the boundary's energy.", "work_of_cleaving_the_perfect_crystal_J_m2": 6.28, "work_of_separation_to_those_faces_J_m2": 4.71}, "r²SCAN_form": {"about": "A bond joins atoms within 3.8 Å. An atom is disturbed if its nearest shells, of twelve or more atoms, lie, as a root mean square, over a tenth of the shortest bond from their places in either grain. A hole's radius is the distance from its middle to the nearest nucleus. Counts are for one boundary.", "excess_volume_A3_per_A2": 0.18, "repeat_in_coincidence_cells": 1, "repeat's_area_A2": 53.0, "the_boundary's_plane_is": "a glide plane", "disturbed_atoms_per_nm2": 22.6, "net_bonds_missing_per_nm2": 3.8, "bonds_cut_in_separation_per_nm2": 58.5, "shortest_distances_A": {"bicrystal": {"Mo–Mo": 2.47}, "bulk": {"Mo–Mo": 2.73}}, "roomiest_hole's_radius_A": {"bicrystal": 2.04, "bulk": 1.76}}, "r²SCAN_sites": {"about": "The 12 most disturbed of the boundary's unlike sites, and then the bulk's.", "columns": ["element", "height_over_the_boundary_A", "in_each_repeat", "bonds", "shortest_bond_A", "mean_bond_A", "voronoi_volume_A3", "bader_charge_e"], "rows": [["Mo", 0.63, 2, 12, 2.47, 2.81, 15.1, -0.13], ["Mo", 2.54, 2, 13, 2.47, 2.88, 15.4, -0.05], ["Mo", 0.87, 2, 15, 2.71, 3.08, 17.8, 0.07], ["Mo", 1.86, 2, 14, 2.67, 3.01, 17.2, 0.02], ["Mo", 0.58, 2, 14, 2.7, 2.98, 16.6, -0.04], ["Mo", 1.53, 2, 14, 2.49, 2.93, 15.6, 0.0], ["Mo", 0.59, 2, 14, 2.6, 2.91, 15.5, 0.01], ["Mo", 2.77, 2, 14, 2.66, 2.88, 15.1, 0.03], ["Mo", 2.83, 2, 14, 2.69, 2.92, 15.8, -0.01], ["Mo", 3.35, 2, 14, 2.71, 2.95, 16.3, 0.01], ["Mo", 1.68, 2, 14, 2.6, 2.93, 15.9, 0.0], ["Mo", 4.47, 2, 14, 2.57, 2.91, 15.5, 0.02], ["Mo", "bulk", null, 14, 2.73, 2.91, 15.6, 0.0]]}, "r²SCAN_other_forms": [{"repeat_in_coincidence_cells": 1, "boundary_energy_J_m2": 1.59, "excess_volume_A3_per_A2": 0.15}, {"repeat_in_coincidence_cells": 2, "boundary_energy_J_m2": 1.718, "excess_volume_A3_per_A2": 0.19}], "r²SCAN_structure": {"about": "The relaxed bicrystal, in Cartesian Å. One boundary lies at z = 16.71, and the other at about 0.", "cell": [[2.729, 0.0, 0.0], [0.0, 19.423, 0.0], [0.0, 0.0, 33.42]], "atoms": ["Mo 0.53 7.41 0.58", "Mo 1.41 4.82 0.59", "Mo 2.33 2.27 0.63", "Mo 2.51 10.01 0.87", "Mo 1.75 12.93 1.53", "Mo 0.82 15.52 1.68", "Mo 2.61 18.03 1.86", "Mo 1.51 0.94 2.54", "Mo 0.59 3.53 2.77", "Mo 2.42 6.09 2.83", "Mo 1.57 8.64 3.01", "Mo 0.73 11.20 3.35", "Mo 2.56 13.86 3.79", "Mo 1.63 16.41 4.06", "Mo 0.68 18.88 4.47", "Mo 2.47 2.03 4.82", "Mo 1.55 4.61 5.01", "Mo 0.66 7.17 5.17", "Mo 2.51 9.71 5.43", "Mo 1.62 12.26 5.76", "Mo 0.69 14.84 6.14", "Mo 2.51 17.36 6.49", "Mo 1.58 0.49 6.84", "Mo 0.67 3.06 7.11", "Mo 2.49 5.64 7.30", "Mo 1.59 8.20 7.52", "Mo 0.69 10.74 7.82", "Mo 2.51 13.29 8.17", "Mo 1.59 15.84 8.54", "Mo 0.68 18.39 8.89", "Mo 2.50 1.52 9.19", "Mo 1.60 4.08 9.41", "Mo 0.69 6.65 9.60", "Mo 2.51 9.22 9.87", "Mo 1.59 11.77 10.22", "Mo 0.67 14.30 10.57", "Mo 2.47 16.87 10.95", "Mo 1.58 0.00 11.28", "Mo 0.70 2.54 11.54", "Mo 2.55 5.10 11.70", "Mo 1.62 7.68 11.89", "Mo 0.68 10.25 12.24", "Mo 2.46 12.72 12.65", "Mo 1.53 15.27 12.92", "Mo 0.63 17.94 13.36", "Mo 2.52 1.08 13.70", "Mo 1.68 3.62 13.88", "Mo 0.78 6.18 13.94", "Mo 2.58 8.77 14.17", "Mo 1.49 11.11 14.85", "Mo 0.54 13.61 15.03", "Mo 2.34 16.21 15.18", "Mo 1.58 19.12 15.84", "Mo 1.76 7.45 16.08", "Mo 2.68 4.89 16.12", "Mo 0.84 2.30 16.13", "Mo 2.20 12.01 17.29", "Mo 1.32 14.61 17.30", "Mo 0.39 17.16 17.34", "Mo 0.22 9.41 17.58", "Mo 0.98 6.49 18.24", "Mo 1.91 3.90 18.39", "Mo 0.12 1.40 18.57", "Mo 1.22 18.48 19.25", "Mo 2.14 15.89 19.48", "Mo 0.31 13.34 19.54", "Mo 1.15 10.79 19.72", "Mo 2.00 8.22 20.06", "Mo 0.17 5.56 20.50", "Mo 1.10 3.01 20.77", "Mo 2.05 0.54 21.18", "Mo 0.26 17.39 21.53", "Mo 1.18 14.81 21.72", "Mo 2.07 12.25 21.88", "Mo 0.22 9.72 22.14", "Mo 1.11 7.16 22.47", "Mo 2.03 4.58 22.85", "Mo 0.22 2.06 23.20", "Mo 1.15 18.93 23.55", "Mo 2.06 16.36 23.82", "Mo 0.24 13.79 24.01", "Mo 1.14 11.23 24.23", "Mo 2.04 8.68 24.53", "Mo 0.22 6.13 24.88", "Mo 1.14 3.58 25.25", "Mo 2.05 1.03 25.60", "Mo 0.23 17.91 25.90", "Mo 1.13 15.35 26.12", "Mo 2.04 12.77 26.31", "Mo 0.22 10.20 26.58", "Mo 1.14 7.65 26.93", "Mo 2.06 5.13 27.28", "Mo 0.25 2.55 27.66", "Mo 1.15 19.42 27.99", "Mo 2.03 16.88 28.25", "Mo 0.18 14.32 28.41", "Mo 1.10 11.74 28.60", "Mo 2.05 9.17 28.95", "Mo 0.27 6.70 29.36", "Mo 1.20 4.15 29.63", "Mo 2.10 1.49 30.07", "Mo 0.21 18.35 30.41", "Mo 1.05 15.80 30.59", "Mo 1.95 13.24 30.65", "Mo 0.15 10.66 30.88", "Mo 1.24 8.31 31.56", "Mo 2.18 5.81 31.74", "Mo 0.39 3.22 31.89", "Mo 1.15 0.30 32.55", "Mo 0.97 11.98 32.79", "Mo 0.05 14.53 32.83", "Mo 1.89 17.13 32.84"]}, "run_times": ["search for the boundary's low forms, on the learned potential NEP89 (in LAMMPS) and the learned potential PET-MAD, 2 runs: 524 to 1,196 s each on 16 vCPUs (AMD EPYC).", "r²SCAN relaxation of the bulk, in our DFT code (1 atoms): 12 s on 16 vCPUs (AMD EPYC).", "r²SCAN relaxation of one form of the boundary, with single points of it and of the perfect crystal, in our DFT code, 4 runs (106 to 112 atoms): 747 to 1,045 s each on 16 vCPUs (AMD EPYC).", "r²SCAN relaxation of one form of the boundary, with single points of it and of the perfect crystal, in our DFT code (226 atoms): 1,142 s on 32 vCPUs (AMD EPYC).", "r²SCAN single points of the bicrystal and the perfect crystal, in our DFT code, 6 runs (106 to 226 atoms): 51 to 136 s each on one H100.", "search for the weakest cut, on the learned potential PET-MAD (112 atoms): 74 s on 16 vCPUs (AMD EPYC).", "r²SCAN relaxation and single point of the cleaved cell, in our DFT code, 2 runs (112 atoms): 1,553 to 3,655 s each on 32 vCPUs (AMD EPYC, Intel Xeon).", "PBEsol relaxation of the bulk, in our DFT code (1 atoms): 13 s on 16 vCPUs (AMD EPYC).", "PBEsol single points of the bicrystal and the perfect crystal, in our DFT code (112 atoms): 37 s on one H100.", "PBEsol single point of the cleaved cell, in our DFT code (112 atoms): 456 s on 32 vCPUs (AMD EPYC).", "RPBE relaxation of the bulk, in our DFT code (1 atoms): 13 s on 16 vCPUs (AMD EPYC).", "RPBE single points of the bicrystal and the perfect crystal, in our DFT code (112 atoms): 33 s on one H100.", "RPBE single point of the cleaved cell, in our DFT code (112 atoms): 1,039 s on 32 vCPUs (Intel Xeon).", "search for the perfect crystal's weakest flat cut, on the learned potential PET-MAD (48 atoms): 20 s on 8 vCPUs (Intel Xeon).", "r²SCAN relaxation and single point of the cleaved cell, in our DFT code (48 atoms): 38 s on one H100."]}